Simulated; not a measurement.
{"formula": "Co2MnGe", "space_group": "Fm-3m", "property": "surface energy and work function", "of": {"face": "(1 1 1)", "terminations": ["Co, with Ge at 0.82 Å beneath it as cut", "Mn, with Co at 0.82 Å beneath it as cut"]}, "method": {"name": "r²SCAN on a slab", "program": "dft", "known_error": "In our r²SCAN tests on four faces of Fe and Ni, work functions were 0.25 to 1.0 eV too low, and Fe's mean surface energy matched measurement; other magnets' are untested."}, "notes": ["The slab was started in the crystal's magnetic order, and no other was tried at the face.", "The surface stress is rough: in our test on one face of a metal, it went from 0.8 to 1.9 N/m with the mesh and the thickness.", "The moments are sizes, for each element's outermost atoms, however deep those lie. Each is within a sphere whose radius is about 0.4 of its atom's shortest bond, so a change in that bond at the face changes the value by that alone.", "The cut breaks 28.6 Co–Mn (2.46 Å), 21.4 Co–Co (2.84 Å), 21.4 Mn–Ge (2.84 Å) and 14.3 Co–Ge (2.46 Å) bonds per nm², for the two new faces together.", "The slab's two sides differ, so its energy and stress are their means, and any pair of numbers is in the order of the terminations.", "The slab is bare and stoichiometric. A learned potential (PET-OMat) chose its cut and starting positions, from which r²SCAN relaxed it, with its middle held. A reconstruction may have been missed, and no other thickness was tried.", "The remaining notes are on the crystal's structure and ground state.", "r²SCAN can give a metal moments that are too large, or that the real one lacks, and can choose the wrong order."], "structure": {"cell": {"a": 5.685}, "sites": [["Co", "8c", 0.25, 0.25, 0.25], ["Mn", "4a", 0, 0, 0], ["Ge", "4b", 0.5, 0.5, 0.5]], "relaxed_in": "r²SCAN", "starting_structure": "a calculated one from the Materials Project", "slab": {"atoms": 16, "thickness_A": 13.1, "surface_cell": {"a": 4.02, "b": 4.02, "gamma": 120.0}}}, "values": {"mean_surface_energy_J_per_m2": 2.38, "work_function_eV": [3.74, 4.09], "mean_tensile_surface_stress_averaged_over_directions_N_per_m": 1.3, "outer_atoms_move_out_from_slab_middle_A": [{"Co": -0.1}, {"Mn": 0.08}], "moment_within_spheres_of_topmost_atoms_μB": [{"Co": 1.84, "Mn": 3.28}, {"Co": 1.32, "Mn": 3.88}], "their_moment_within_spheres_in_the_crystal_μB": [{"Co": 1.04, "Mn": 3.17}, {"Co": 1.04, "Mn": 3.17}]}, "ground_state": {"method": "r²SCAN", "program": "dft", "energy_above_hull_meV_per_atom": 0, "magnetic_order": "ferromagnetic"}, "notes_on_the_results": {"notes": ["Another cut of this face gives 2.34 J/m², as the mean of its two sides.", "Another cut of this face gives 2.44 J/m²."]}, "run_times": {"this_property": ["The learned potential PET-OMat, screening and relaxations of candidate slabs, 3 runs (at most 96 atoms): from 19 s (1 face) to 69 s (7 faces) on 16 vCPUs, summing to 1.9 min.", "r²SCAN relaxation in a fixed cell, 5 runs (spin-polarised, cell with vacuum): from 4.7 min (16 atoms, 81 k-points, 6 steps) to 21 min (32 atoms, 54 k-points, 6 steps) on 16 vCPUs (AMD EPYC), summing to 67 min.", "r²SCAN single point, 6 runs (spin-polarised): from 50 s (16 atoms, 196 k-points, cell with vacuum) to 19 min (32 atoms, 112 k-points, cell with vacuum) on 16 vCPUs, summing to 34 min.", "r²SCAN single point, 3 runs (4 atoms, spin-polarised): from 72 s (4,508 k-points) to 3.1 min (4,620 k-points) on 4 vCPUs, summing to 6.9 min.", "r²SCAN relaxation in a fixed cell, with its SCF unconverged (16 atoms, 81 k-points, spin-polarised, cell with vacuum, 1 step): 2.0 min on 16 vCPUs (AMD EPYC).", "Together these used 28 vCPU-hours.", "These runs were for 5 cuts of its faces together."]}}